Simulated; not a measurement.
{"formula": "LaZnPO", "space_group": "P4/nmm", "property": "point defect", "of": {"defect": "F on O's site"}, "method": {"name": "HSE06 supercell at one k-point, with the atoms held where r²SCAN left them after a search in PBEsol, and corrected for its size", "program": "VASP 6.6.1, with our DFT code for the band gap and the permittivities, and pydefect 0.10.1 for the correction"}, "notes": ["Charges from +1 to −1 were calculated, in a supercell of 64 atoms whose images lie 11.4 Å apart. There, at one mean-value k-point, away from Γ, VASP relaxed ten defect structures with PBEsol, and then, with r²SCAN, the best at each charge that the defect held. A relaxation stops, often at its first step in the second functional, once it is predicted to gain under 4 meV more in the first or 8 meV in the second, and that gain is counted. One that runs out of steps may have up to 50 meV left. The size correction (after Kumagai and Oba) uses a static permittivity of 19 to 26 by axis.", "Only the nearest neighbours are listed, so longer bonds may be left out.", "A shallow level's depth isn't the hybrid's own, since the model takes its mass and permittivity from the study in r²SCAN."], "caution": "Some of these results are doubtful; see the notes after them.", "values": {"host_band_gap_eV": 1.43, "stable_charges": [1, 0], "further_charges_may_be_stable": true, "transition_levels": [{"charges": "+1/0", "above_valence_band_eV": 1.43, "below_conduction_band_eV": 0.0, "kind": "shallow donor"}]}, "structure": {"origin_choice": 2, "cell": {"a": 4.028, "c": 8.94}, "sites": [["La", "2c", 0.25, 0.25, 0.3608], ["Zn", "2a", 0.75, 0.25, 0], ["P", "2c", 0.25, 0.25, 0.8388], ["O", "2b", 0.75, 0.25, 0.5]], "relaxed_in": "r²SCAN", "starting_structure": "a calculated one from the Materials Project"}, "ground_state": {"method": "r²SCAN", "program": "our DFT code", "energy_above_hull_meV_per_atom": 0, "magnetic_order": "none"}, "notes_on_the_results": {"notes": ["VASP then ran HSE06 on two of the defect's structures and on the perfect cell, with the atoms held. Those are the states that were stable in r²SCAN or might become so, and the hybrid hasn't tested any other charge. The valence-band top is the perfect cell's highest level, moved by r²SCAN's step from its k-point to the true top, and the gap of 1.4 eV is HSE06's by our DFT code.", "As the Fermi level rises through the gap, the defect's charge goes from +1 to 0. (+1/0) is shallow: no deeper state of its electron was found, and a hydrogen-like model with a calculated band mass of 0.27 free-electron masses binds it by under 0.01 eV. No negative state was found to be stable in the gap.", "Counting from the valence-band top, the study from r²SCAN's energies, in the same gap, has (+1/0) shallow, under 0.01 eV from the conduction-band bottom by a hydrogen-like model.", "At a charge of +1, it has 4 La at 2.49 Å and 4 O at 2.80 Å, where O had 4 La at 2.37 Å and 4 O at 2.85 Å.", "In HSE06 some of the charge is in a band at a charge of 0, so that state is left out.", "Much of the conduction-band bottom lies on La, whose 4f levels r²SCAN misplaces, so the defect's levels are less sure than usual. At a charge of −1 the extra electrons spread widely from each of the search's usual starting structures that settled in PBEsol, whose conduction band lies too low. So four distorted starting structures were relaxed again at a k-point where that band lies 0.67 eV higher. None gave a settled structure with those electrons localised in the gap. A DX centre isn't ruled out.", "These further numbers aren't settled. A state at a charge of 0 isn't counted, since some of the charge is in a band. If it is counted, then by HSE06's own states, at +1 and 0, (+1/0) lies 0.32 eV inside the conduction band. The energy of so spread an electron depends on the cell. At its one k-point, the perfect crystal's lowest empty level lies 0.54 eV above the conduction-band bottom, and the electron gains up to 0.11 eV by exchange with itself.", "The remaining notes are on the crystal's structure and ground state.", "At its size, the gap in r²SCAN is typically 20 to 40% too narrow, by our tests, and can be under half the real one."], "on_the_method": {"known_error": "Twenty donors' levels were 0.13 eV from measured ones on average, but the eight deeper than 0.1 eV were 0.3 off and the worst 1.2."}}, "run_times": {"this_property": ["Our DFT code, r²SCAN single point (8 atoms, 64 k-points): 7 s on 4 vCPUs (AMD EPYC).", "Our DFT code, HSE06 single point with band energies (8 atoms, 147 k-points, bands at 2 k-points): 52 s on 16 vCPUs (AMD EPYC).", "Our DFT code, r²SCAN single point with band energies (8 atoms, 128 k-points, bands at 4 k-points): 7 s on 4 vCPUs (AMD EPYC).", "Our DFT code, r²SCAN DFPT Γ-point phonons, permittivity and Born charges with their ground state (8 atoms, 144 k-points, 486-point k-mesh for the density and further k-points of its own for the field's response): 33 s on 16 vCPUs (AMD EPYC).", "pydefect, finite-size charge corrections, 10 runs: 2 to 3 s each on 4 vCPUs (AMD EPYC), summing to 21 s.", "Its runs, timed or not, include those on the perfect crystal, and the semilocal search for the defect's structures."]}}